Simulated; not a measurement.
{"conductor": "Ru (hcp)", "grain_boundary": "asymmetric 30.0° tilt boundary about [0001], (1 -2 1 0)/(1 -1 0 0)", "series": ["Asymmetric tilt boundaries about [0001] in Ru (hcp)"], "method_of_the_energies": "Plane-wave PAW DFT in our DFT code, at 0 K, without vibrations or spin–orbit coupling. The periodic cell has 282 atoms, and two boundaries about 24 Å apart, which an inversion makes alike. r²SCAN relaxed its atoms (to 0.015 eV/Å, on a coarser mesh, and without the program's test for saddles) and its third vector. The energies are single points on a mesh of 24 k-points in the whole zone, in a single layer along the normal, with a Gaussian smearing of 0.15 eV extrapolated to none, and with the search for lower electronic states on. Those in PBEsol and RPBE are on r²SCAN's structures, scaled evenly to each method's own bulk volume. The plane waves fade out smoothly around 450 eV in r²SCAN, 450 eV in PBEsol and 450 eV in RPBE. The boundary's energy is the excess over the perfect crystal, strained as each grain is, on the same k-points in the plane, so that much of their error cancels.", "method_of_the_resistance": "Landauer transmission at zero bias between two semi-infinite perfect crystals, from plane-wave PAW DFT in our DFT code, in r²SCAN, PBEsol and LAK (the meta-GGA of Lebeda, Aschebrock and Kümmel), all on one structure. The junction's potential comes from a slab of 324 atoms, with about 15 Å or more of each crystal, k-points that span 38 Å or more, a Gaussian smearing of 0.1 eV and no search for lower electronic states. Each crystal's potential comes from a bulk run of its own. The plane waves fade out smoothly around 450 eV in r²SCAN, 360 eV in PBEsol and 570 eV in LAK. The conductance per area, G, is averaged over the electrons' energies at 300 K, with the atoms at rest, and is summed over 68 inequivalent k-points in r²SCAN, on a fixed mesh of 22×6. With G₁ and G₂ the perfect crystals' ballistic conductances, the specific resistance is 1/G − (1/G₁ + 1/G₂)/2, a formula that takes the arriving electrons' directions to be randomised. 1 fΩ m² is 10⁻¹⁵ Ω m². The junction is one boundary of the periodic cell, cut midway to the next on each side, and not relaxed again. The program's second, refined self-consistent run was left out.", "structure_found_by": "Learned potentials only proposed the structures. 2 independent searches, and one more from their best, made 2,231 trials on the learned NEP89 and PET-MAD-XS, many with annealing, that varied the grains' slide and the boundary's number of atoms. The learned PET-MAD ranked the best. r²SCAN relaxed 5 candidates, and this is the lowest that ended soundly, as the relaxation's mesh ranked them. No larger repeat was tried, and the search kept the boundary to a layer about 10 Å thick.", "tests": "These tests began from our usual meshes, which have a single layer of k-points along the normal. We tested one randomly drawn high-angle boundary in each of nine conductors, in r²SCAN. Grains about 1.7 times as thick changed the energy by at most 3%. Outside MoSi2, they changed the resistance by 4% in Cu and by under 2% in the rest. In six, 18 Å of each crystal in place of 11, and a finer sum over k-points, each changed the resistance by under 1%. MoSi2's changed by 7% with a longer slab and by 2% with a finer sum. Searches twice as long, from other seeds, changed the energy by at most 1.9% for eight boundaries in elemental metals and eight in compounds, but two of their resistances by 5 and 9%. For one boundary each in CoAl, RhAl, IrAl, NiSi and NiSi2, 22 Å of each crystal in place of 15 changed the resistance by at most 0.4%, though a crystal's potential had strayed by up to 0.5 eV. On 15 ordered grain boundaries in 11 conductors, 25 Å of each crystal in the slab changed the resistance by at most 0.5%. As a second code, SIESTA with TBtrans repeated 21 of our smaller general boundaries and faults in PBEsol, on the same structures and by the same formula. Of those, 9 had guests, and all were drawn at random. Our DFT code's whole resistance differed from SIESTA's by a median 0.9%, and by at most 19%.", "lab_check": "This method missed its lab check. As a share of what measured polycrystals show for each boundary crossed, which is itself uncertain by up to twofold, the median resistance of three to five clean general boundaries was about 110% in Al, 30% in Cu and 30% in Ni. Against less certain measurements it was about 110% in Ag, 50% in Au and 90% in Mo. In Zn the search gave too few boundaries to compare. Earlier studies by this method missed too, as real boundaries in bulk metals resisted more than the calculated ones. These energies haven't been compared with measurements.", "geometry": {"chosen": "As one of a series of tilts about [0001], with unlike planes on the two sides.", "lower grain": {"plane": "(1 -2 1 0)", "along_x": "[0 0 0 -1]"}, "upper grain": {"plane": "(1 -1 0 0)", "along_x": "[0 0 0 -1]"}, "disorientation_deg": 30, "that_smallest_equivalent_rotation's_axis_from_the_boundary's_normal_deg": 90, "largest_strain_of_either_grain_in_the_plane_percent": 0.52, "r²SCAN_lattice_constants_A": [2.704, 2.704, 4.262]}, "energy_J_m2": {"r²SCAN": 2.03, "PBEsol": 2.17, "RPBE": 1.85}, "resistance": {"r²SCAN": {"specific_resistance_fOhm_m2": 0.883, "conductance_per_fOhm_m2": 0.6326, "perfect_crystal's_ballistic_conductance_per_fOhm_m2": {"lower grain": 1.45, "upper grain": 1.41}, "percent_of_channels_reflected": {"lower grain": 56.4, "upper grain": 55.3}, "percent_that_must_reflect_for_want_of_a_channel_at_the_same_wavevector_of_this_cell": {"lower grain": 6.0, "upper grain": 3.0}, "change_in_the_resistance_on_every_other_k_point_percent": -0.5}, "PBEsol": {"specific_resistance_fOhm_m2": 0.884, "conductance_per_fOhm_m2": 0.6297, "perfect_crystal's_ballistic_conductance_per_fOhm_m2": {"lower grain": 1.44, "upper grain": 1.4}, "percent_of_channels_reflected": {"lower grain": 56.2, "upper grain": 55.0}, "percent_that_must_reflect_for_want_of_a_channel_at_the_same_wavevector_of_this_cell": {"lower grain": 6.0, "upper grain": 3.0}, "change_in_the_resistance_on_every_other_k_point_percent": -0.4}, "LAK": {"specific_resistance_fOhm_m2": 0.895, "conductance_per_fOhm_m2": 0.6294, "perfect_crystal's_ballistic_conductance_per_fOhm_m2": {"lower grain": 1.46, "upper grain": 1.42}, "percent_of_channels_reflected": {"lower grain": 56.9, "upper grain": 55.8}, "percent_that_must_reflect_for_want_of_a_channel_at_the_same_wavevector_of_this_cell": {"lower grain": 6.0, "upper grain": 4.0}, "change_in_the_resistance_on_every_other_k_point_percent": -0.5}}, "its_range_across_methods_as_percent_of_their_mean": 1.4, "resistivity_that_one_such_boundary_across_a_line_every_10_nm_would_add_uOhm_cm": {"r²SCAN": 8.83, "PBEsol": 8.84, "LAK": 8.95}, "resistance_over_that_of_a_wall_that_scatters_every_electron_at_random": {"r²SCAN": 1.3, "PBEsol": 1.3, "LAK": 1.3}, "copper_by_the_same_methods": {"of": "the mean of six asymmetric high-angle grain boundaries", "specific_resistance_fOhm_m2": {"r²SCAN": 0.185, "PBEsol": 0.184, "LAK": 0.19}, "this_one's_over_that": {"r²SCAN": 4.8, "PBEsol": 4.8, "LAK": 4.7}}, "another_form_of_this_boundary": {"about": "In r²SCAN, the next form, as the relaxation's mesh ranked them.", "energy_J_m2": 2.12, "specific_resistance_fOhm_m2": 0.897}, "the_boundary": {"about": "In r²SCAN, against the perfect crystal with as many atoms. An atom is disturbed if its dozen or so nearest neighbours lie, as a root mean square, over 0.26 Å from their places on either side.", "repeat's_area_A2": 80.3, "excess_volume_A3_per_A2": 0.32, "disturbed_atoms_per_nm2": 34.9, "thickness_of_their_layer_A": 5.2, "change_in_pairs_within_3.24_A_per_nm2": {"Ru–Ru": -13.7}, "shortest_distances_A": {"Ru–Ru": {"here": 2.37, "in_the_bulk": 2.64}}, "roomiest_hole's_distance_to_its_atoms_A": {"here": 2.04, "in_the_bulk": 1.89}}, "structure": {"repeat_in_the_plane_A": [[4.2623, 0.0, 0.0], [0.0, 18.8316, 0.0]], "lower_crystal": {"fills_the_heights_below_A": -0.675, "vectors_A": [[-4.2623, 0.0, 0.0], [0.0, -4.7079, 0.0], [0.0, 2.354, 1.3499]], "atoms_A": [["Ru", 1.066, 0.784, 0.0], ["Ru", -1.066, 1.57, 1.35]]}, "atoms_between_A": [["Ru", 1.066, 14.906, -0.034], ["Ru", 3.197, 13.337, -0.031], ["Ru", 1.066, 10.2, -0.014], ["Ru", 3.197, 18.048, -0.006], ["Ru", 1.066, 0.784, 0.006], ["Ru", 3.196, 8.632, 0.014], ["Ru", 1.066, 5.494, 0.031], ["Ru", 3.196, 3.926, 0.034], ["Ru", 3.196, 15.695, 1.316], ["Ru", 1.066, 12.545, 1.322], ["Ru", 1.066, 17.261, 1.339], ["Ru", 3.196, 10.98, 1.341], ["Ru", 3.196, 1.574, 1.36], ["Ru", 1.066, 7.843, 1.372], ["Ru", 3.196, 6.28, 1.382], ["Ru", 1.066, 3.142, 1.386], ["Ru", 1.066, 14.905, 2.655], ["Ru", 3.196, 13.339, 2.661], ["Ru", 3.196, 18.056, 2.688], ["Ru", 1.066, 10.191, 2.689], ["Ru", 1.066, 0.791, 2.703], ["Ru", 3.196, 8.628, 2.721], ["Ru", 1.066, 5.492, 2.731], ["Ru", 3.196, 3.931, 2.74], ["Ru", 3.196, 15.694, 3.998], ["Ru", 1.065, 12.548, 4.012], ["Ru", 3.196, 10.979, 4.022], ["Ru", 1.066, 17.267, 4.034], ["Ru", 3.197, 1.575, 4.051], ["Ru", 3.196, 6.272, 4.079], ["Ru", 1.066, 7.837, 4.091], ["Ru", 1.066, 3.145, 4.097], ["Ru", 1.065, 14.907, 5.326], ["Ru", 3.197, 13.339, 5.367], ["Ru", 1.066, 0.787, 5.384], ["Ru", 1.066, 10.194, 5.39], ["Ru", 3.196, 18.069, 5.393], ["Ru", 1.066, 5.492, 5.439], ["Ru", 3.196, 8.623, 5.46], ["Ru", 3.197, 3.93, 5.479], ["Ru", 3.196, 15.709, 6.632], ["Ru", 3.196, 1.568, 6.711], ["Ru", 3.196, 10.981, 6.712], ["Ru", 1.066, 12.553, 6.714], ["Ru", 1.065, 17.273, 6.758], ["Ru", 3.196, 6.275, 6.763], ["Ru", 1.065, 7.848, 6.856], ["Ru", 1.065, 3.136, 6.871], ["Ru", 1.066, 14.945, 7.956], ["Ru", 3.197, 13.413, 8.004], ["Ru", 1.066, 0.742, 8.054], ["Ru", 1.065, 10.198, 8.055], ["Ru", 1.065, 5.461, 8.117], ["Ru", 3.196, 18.019, 8.145], ["Ru", 3.196, 8.688, 8.18], ["Ru", 3.197, 3.91, 8.245], ["Ru", 3.196, 11.072, 9.3], ["Ru", 3.196, 15.689, 9.302], ["Ru", 3.197, 1.485, 9.317], ["Ru", 3.196, 6.28, 9.351], ["Ru", 1.063, 12.672, 9.367], ["Ru", 1.066, 17.199, 9.517], ["Ru", 1.065, 8.009, 9.688], ["Ru", 1.067, 3.144, 9.715], ["Ru", 1.066, 14.669, 10.649], ["Ru", 1.063, 0.664, 10.735], ["Ru", 1.065, 10.72, 10.804], ["Ru", 1.065, 5.685, 10.809], ["Ru", 3.196, 17.953, 11.0], ["Ru", 3.196, 4.319, 11.383], ["Ru", 3.195, 12.539, 11.391], ["Ru", 3.196, 9.525, 11.479], ["Ru", 3.195, 7.159, 11.603], ["Ru", 3.194, 1.903, 11.67], ["Ru", 3.197, 15.505, 11.751], ["Ru", 1.064, 17.846, 12.892], ["Ru", 1.064, 12.52, 12.98], ["Ru", 1.064, 4.385, 13.057], ["Ru", 1.064, 9.746, 13.122], ["Ru", 1.064, 7.126, 13.135], ["Ru", 1.064, 1.751, 13.166], ["Ru", 1.065, 15.19, 13.204], ["Ru", 3.195, 11.168, 13.744], ["Ru", 3.195, 0.356, 13.798], ["Ru", 3.196, 5.749, 13.825], ["Ru", 3.195, 13.806, 13.857], ["Ru", 3.195, 3.115, 13.929], ["Ru", 3.196, 8.46, 13.952], ["Ru", 3.196, 16.582, 13.957], ["Ru", 1.063, 11.146, 15.347], ["Ru", 1.064, 0.359, 15.359], ["Ru", 1.064, 5.743, 15.375], ["Ru", 1.064, 13.82, 15.401], ["Ru", 1.064, 16.552, 15.469], ["Ru", 1.064, 3.077, 15.472], ["Ru", 1.064, 8.443, 15.478], ["Ru", 3.195, 12.479, 16.187], ["Ru", 3.195, 1.713, 16.188], ["Ru", 3.195, 15.184, 16.194], ["Ru", 3.195, 9.806, 16.207], ["Ru", 3.194, 7.089, 16.214], ["Ru", 3.195, 4.423, 16.241], ["Ru", 3.196, 17.892, 16.251], ["Ru", 1.064, 15.174, 17.76], ["Ru", 1.064, 1.717, 17.764], ["Ru", 1.064, 9.812, 17.767], ["Ru", 1.064, 12.484, 17.768], ["Ru", 1.064, 7.102, 17.782], ["Ru", 1.064, 4.421, 17.795], ["Ru", 1.064, 17.874, 17.798], ["Ru", 3.195, 11.146, 18.546], ["Ru", 3.195, 8.46, 18.548], ["Ru", 3.196, 13.827, 18.55], ["Ru", 3.195, 16.521, 18.555], ["Ru", 3.195, 3.068, 18.555], ["Ru", 3.196, 5.762, 18.567], ["Ru", 3.196, 0.383, 18.57], ["Ru", 1.064, 11.147, 20.113], ["Ru", 1.064, 8.453, 20.113], ["Ru", 1.064, 13.829, 20.114], ["Ru", 1.064, 3.07, 20.117], ["Ru", 1.064, 16.521, 20.118], ["Ru", 1.064, 5.766, 20.127], ["Ru", 1.064, 0.384, 20.131], ["Ru", 3.195, 15.175, 20.896], ["Ru", 3.195, 9.798, 20.898], ["Ru", 3.195, 4.417, 20.905], ["Ru", 3.195, 1.728, 20.905], ["Ru", 3.195, 12.49, 20.905], ["Ru", 3.195, 7.112, 20.908], ["Ru", 3.195, 17.868, 20.908], ["Ru", 1.064, 15.177, 22.458], ["Ru", 1.064, 9.799, 22.459], ["Ru", 1.064, 7.111, 22.466], ["Ru", 1.064, 12.489, 22.466], ["Ru", 1.064, 4.414, 22.467], ["Ru", 1.064, 1.726, 22.468], ["Ru", 1.064, 17.864, 22.467], ["Ru", 3.195, 11.145, 23.246], ["Ru", 3.195, 8.456, 23.246], ["Ru", 3.196, 5.764, 23.246], ["Ru", 3.195, 13.831, 23.248], ["Ru", 3.196, 16.519, 23.249], ["Ru", 3.195, 0.379, 23.25], ["Ru", 3.195, 3.071, 23.251]], "upper_crystal": {"fills_the_heights_above_A": 24.03, "vectors_A": [[0.0, 2.6902, 0.0], [-4.2623, 0.0, 0.0], [0.0, -1.3451, 2.3458]], "atoms_A": [["Ru", 3.195, 3.073, 23.249], ["Ru", 1.064, 3.073, 24.811]]}}, "run_times": ["r²SCAN relaxation of the bulk, in our DFT code (2 atoms): 11 s on 16 vCPUs (AMD EPYC).", "r²SCAN relaxation of the two strained crystals, in our DFT code (2 atoms): 60 s on 16 vCPUs (AMD EPYC).", "search for the boundary's low forms, on the learned potentials NEP89, PET-MAD-XS and PET-MAD, 3 runs: 3,005 to 3,081 s each on 32 vCPUs (AMD EPYC).", "r²SCAN relaxation of a form of the boundary, in our DFT code, 5 runs (282 to 284 atoms): 21 to 35 s each on one H100.", "r²SCAN single points of the grains' perfect crystals, in our DFT code (2 atoms): 6 s on 16 vCPUs (AMD EPYC).", "r²SCAN single point of the bicrystal, in our DFT code, 2 runs (282 to 284 atoms): 111 to 115 s each on one H100.", "r²SCAN single points of the grains' perfect crystals, in our DFT code (2 atoms): 16 s on one H100.", "PBEsol relaxation of the bulk, in our DFT code (2 atoms): 8 s on 16 vCPUs (AMD EPYC).", "PBEsol single point of the bicrystal, in our DFT code (282 atoms): 59 s on one H100.", "PBEsol single points of the grains' perfect crystals, in our DFT code (2 atoms): 38 s on 16 vCPUs (AMD EPYC 9755).", "RPBE relaxation of the bulk, in our DFT code (2 atoms): 9 s on 16 vCPUs (AMD EPYC).", "RPBE single point of the bicrystal, in our DFT code (282 atoms): 65 s on one H100.", "RPBE single points of the grains' perfect crystals, in our DFT code (2 atoms): 28 s on 16 vCPUs (Intel Xeon 6975P-C).", "r²SCAN transmission in our DFT code, 2 runs (324 to 325 atoms): 217 to 233 s each on one H100.", "PBEsol transmission in our DFT code (324 atoms): 189 s on one H100.", "LAK transmission in our DFT code (324 atoms): 286 s on one H100."]}